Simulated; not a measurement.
{"formula": "Hf3SiC2", "space_group": "P6_3/mmc", "property": "Bader charges", "method": {"name": "r²SCAN, with Bader's analysis of the density", "program": "our DFT code", "known_error": "In our tests on over 100 crystals, our DFT code's and VASP's mean charges of an element differed by 0.01 e in the median, and by about 0.3 e at most, in perchlorates, where our DFT code's match a calculation with all the electrons."}, "notes": ["Sites are numbered by element in the order of the structure's list, and are given only where an element's atoms differ by 0.05 e or more.", "A Bader charge is not an oxidation state: in a salt it's usually smaller, and in an alloy it also counts how the atoms share the space.", "Our own script averages the atoms' charges, and gives any maximum of the density on a bond between two like atoms of a non-metal or metalloid to those atoms.", "Electrons between the atoms, as in an electride, count as an atom's unless the density has a maximum there.", "The values leave out spin–orbit coupling."], "values": {"mean_charges_e": {"Hf": 1.84, "Si": -1.22, "C": -2.15}, "charges_of_unlike_sites_e": {"Hf1": 1.99, "Hf2": 1.77}, "mean_basin_volumes_Å3": {"Hf": 12.2, "Si": 22.7, "C": 13.9}}, "structure": {"cell": {"a": 3.293, "c": 18.54}, "sites": [["Hf", "2a", 0, 0, 0], ["Hf", "4f", "1/3", "2/3", 0.1387], ["Si", "2b", 0, 0, 0.25], ["C", "4f", "1/3", "2/3", 0.5741]], "relaxed_in": "r²SCAN", "starting_structure": "a calculated one, made by putting other elements into a structure from the Materials Project or the Crystallography Open Database and relaxing it with the learned potential PET-OMat"}, "ground_state": {"method": "r²SCAN", "program": "our DFT code", "energy_above_hull_meV_per_atom": 58, "magnetic_order": "none"}, "run_times": {"this_property": ["Our DFT code, r²SCAN single point with Bader charges (12 atoms, 675 k-points): 31 s on 4 vCPUs (AMD EPYC)."]}}